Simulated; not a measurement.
{"formula": "InGa6Al", "space_group": "P4/mmm", "property": "plasma frequency and Fermi velocity", "method": {"name": "r²SCAN", "program": "The DFT code and BoltzTraP2 26.3.1", "known_error": "In our tests on 28 metals, its plasma frequencies missed the measured ones by 13% in the median and were mostly too high, most of all in the magnets Fe and FeSn, at 1.7 and 2.6 times the measured."}, "notes": ["BoltzTraP2 interpolated the bands from 2176 irreducible k-points. The sums over the Fermi surface are at 300 K, without spin–orbit coupling. The plasma frequency is Drude's, unscreened. All electrons are taken to have one mean free path λ, which isn't calculated. Correlations that make electrons heavier are left out."], "values": {"plasma_frequency_eV": 10.12, "rms_fermi_velocity_1e5_m_per_s": 14.4, "resistivity_times_mean_free_path_1e-16_ohm_m2": 7.18, "lowest_plasma_frequency_eV": 9.85, "highest_plasma_frequency_eV": 10.24, "resistivity_times_mean_free_path_along_best_axis_1e-16_ohm_m2": 7.03, "resistivity_times_mean_free_path_along_worst_axis_1e-16_ohm_m2": 7.48}, "structure": {"cell": {"a": 4.008, "c": 9.323}, "sites": [["In", "1a", 0, 0, 0], ["Ga", "1c", 0.5, 0.5, 0], ["Ga", "1d", 0.5, 0.5, 0.5], ["Ga", "4i", 0, 0.5, 0.2691], ["Al", "1b", 0, 0, 0.5]], "relaxed_in": "r²SCAN", "starting_structure": "a calculated one from the Alexandria database"}, "ground_state": {"method": "r²SCAN", "program": "dft", "energy_above_hull_meV_per_atom": 137, "magnetic_order": "none"}, "notes_on_the_results": {"notes": ["The plasma frequency is 10.24 eV in the ab plane and 9.85 along c, with a root mean square of 10.12. On their own k-mesh, these sums have 0.35 states per eV and atom at the Fermi level.", "The resistivity times λ is 7.03 × 10⁻¹⁶ Ω m² in the ab plane and 7.48 along c, with a harmonic mean of 7.18."]}, "run_times": {"this_property": ["r²SCAN single point with band energies, 2 runs (8 atoms, 294 k-points): 13 s (bands at 60 k-points) and 23 s (bands at 135 k-points) on 4 vCPUs (Intel Xeon).", "r²SCAN single point with band energies, 7 runs (8 atoms, 294 k-points): from 5 s (bands at 320 k-points) to 27 s (bands at 2,176 k-points) on 16 vCPUs, summing to 88 s.", "BoltzTraP2, band interpolation and Boltzmann transport, 5 runs (8 atoms, 8 bands): from 24 s (135 irreducible k-points) to 74 s (2,176 irreducible k-points) on 4 vCPUs (AMD EPYC), summing to 3.1 min.", "Together these used 38 vCPU-minutes."]}}